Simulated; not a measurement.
{"formula": "BaBi6O4(PO4)4", "space_group": "P-1", "property": "surface energy and band edges", "of": {"face": "(0 0 1)", "termination": "Bi, with O at 0.64 Å beneath it as cut"}, "method": {"name": "r²SCAN on a slab, with HSE06 for the band edges that are marked so", "program": "dft", "known_error": "In our tests on ten faces, ionisation energies were on average 0.4 eV off in HSE06 and 0.8 in r²SCAN, and up to 1.1 and 1.7 too low (MgO), and seven faces' affinities 0.3 and 0.4 eV off on average, and up to 0.9 and 1.2; the surface energy is untested."}, "notes": ["The cut parts a slightly buckled plane of atoms, and a face that ends in the whole plane can have very different values.", "The cut breaks 7.9 Bi–O (2.30 to 2.48 Å) bonds per nm², besides 7.9 Bi–O (2.74 to 2.90 Å) contacts, for the two new faces together.", "The slab is bare and stoichiometric. A learned potential (PET-OMat) chose its cut and starting positions, from which r²SCAN relaxed it, with its middle held. A reconstruction may have been missed.", "The remaining notes are on the crystal's structure and ground state.", "With spin–orbit coupling a gap in r²SCAN is usually too narrow, so it needn't be nearer the real one than the gap without."], "values": {"surface_energy_J_per_m2": 0.54, "ionisation_energy_eV": 6.14, "electron_affinity_eV": 2.05, "ionisation_energy_hse06_eV": 6.7, "electron_affinity_hse06_eV": 1.82, "gap_at_face_eV": 4.09, "tensile_surface_stress_averaged_over_directions_N_per_m": 0.0, "outer_atoms_move_out_from_slab_middle_A": {"Bi": -0.31}}, "structure": {"cell": {"a": 7.075, "b": 7.676, "c": 9.205, "alpha": 107.59, "beta": 92.55, "gamma": 111.82}, "sites": [["Ba", "1a", 0, 0, 0], ["Bi", "2i", 0.2011, 0.6923, 0.6705], ["Bi", "2i", 0.3268, 0.1181, 0.5082], ["Bi", "2i", 0.4378, 0.7902, 0.0833], ["P", "2i", 0.0441, 0.2714, 0.7541], ["P", "2i", 0.3533, 0.408, 0.2632], ["O", "2i", 0.041, 0.7796, 0.4182], ["O", "2i", 0.1332, 0.8209, 0.1644], ["O", "2i", 0.1386, 0.2836, 0.2879], ["O", "2i", 0.1507, 0.5006, 0.8328], ["O", "2i", 0.1985, 0.1718, 0.7582], ["O", "2i", 0.3304, 0.902, 0.8994], ["O", "2i", 0.3634, 0.3384, 0.0897], ["O", "2i", 0.3925, 0.6314, 0.3204], ["O", "2i", 0.4411, 0.9676, 0.6326], ["O", "2i", 0.4828, 0.6243, 0.6434]], "relaxed_in": "r²SCAN", "starting_structure": "a measured one from the Crystallography Open Database", "slab": {"atoms": 93, "thickness_A": 25.9, "surface_cell": {"a": 7.08, "b": 7.68, "gamma": 111.8}}}, "ground_state": {"method": "r²SCAN", "program": "dft", "energy_above_hull_meV_per_atom": 0, "magnetic_order": "none"}, "notes_on_the_results": {"notes": ["The values leave out spin–orbit coupling, which takes the crystal's gap from 4.09 to 3.56 eV, and can move both band edges.", "The remaining notes are on the crystal's structure and ground state.", "Without spin–orbit coupling, a wide gap in r²SCAN of an oxide of Bi is typically within about 10% of the measured edge of absorption."]}, "run_times": {"this_property": ["The learned potential PET-OMat, first guess at the structure, which DFT may not use (31 atoms): 12 s on 4 vCPUs (AMD EPYC).", "The learned potential PET-OMat, screening and relaxations of candidate slabs, 4 runs: from 5.2 min (at most 128 atoms, 1 face) to 34 min (at most 128 atoms, 16 faces) on 16 vCPUs (AMD EPYC), summing to 62 min.", "r²SCAN relaxation in a fixed cell, 6 runs (cell with vacuum): from 45 s (62 atoms, 4 k-points, 8 steps) to 81 s (93 atoms, 6 k-points, 10 steps) on 16 vCPUs, summing to 6.2 min.", "r²SCAN single point, 12 runs: from 9 s (31 atoms, 36 k-points) to 53 s (93 atoms, 9 k-points, cell with vacuum) on 16 vCPUs (AMD EPYC), summing to 4.8 min.", "r²SCAN single point with band energies, 3 runs (93 atoms, 9 k-points, cell with vacuum): from 78 s (bands at 20 k-points) to 91 s (bands at 17 k-points) on 16 vCPUs (AMD EPYC), summing to 4.2 min.", "r²SCAN single point with band energies, 2 runs (31 atoms, 18 k-points, bands at 1 k-point): 20 s each on 4 vCPUs (AMD EPYC).", "HSE06 single point with band energies (31 atoms, 18 k-points, bands at 3 k-points): 34 s on 16 vCPUs (AMD EPYC).", "HSE06 single point, 3 runs (62 atoms, 4 k-points, cell with vacuum): 65 to 88 s each on 16 vCPUs (AMD EPYC), summing to 4.0 min.", "Together these used 22 vCPU-hours.", "These runs were for 3 cuts of its faces together."]}}